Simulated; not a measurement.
{"formula": "Ba4LaTiNb3O15", "space_group": "P3m1", "property": "Bader charges", "method": {"name": "r²SCAN, with Bader's analysis of the density", "program": "our DFT code", "known_error": "In our tests on over 100 crystals, our DFT code's and VASP's mean charges of an element differed by 0.01 e in the median, and by about 0.3 e at most, in perchlorates, where our DFT code's match a calculation with all the electrons."}, "notes": ["Sites are numbered by element in the order of the structure's list, and are given only where an element's atoms differ by 0.05 e or more.", "A Bader charge is not an oxidation state: in a salt it's usually smaller, and in an alloy it also counts how the atoms share the space.", "Our own script averages the atoms' charges, and gives any maximum of the density on a bond between two like atoms of a non-metal or metalloid to those atoms.", "The remaining notes are on the crystal's structure and ground state.", "In a wide-gap oxide of Ti, V, Nb, Ta, Mo or W, the gap in r²SCAN is typically 0 to 15% below the measured edge of absorption, by our tests."], "caution": "The crystal's structure or ground state is in some doubt; see the notes after the results.", "structure": {"cell": {"a": 5.74, "c": 11.68}, "sites": [["Ba", "1a", 0, 0, 0], ["Ba", "1a", 0, 0, 0.3691], ["Ba", "1b", "1/3", "2/3", 0.1486], ["Ba", "1c", "2/3", "1/3", 0.5771], ["La", "1b", "1/3", "2/3", 0.7879], ["Ti", "1a", 0, 0, 0.6806], ["Nb", "1b", "1/3", "2/3", 0.4761], ["Nb", "1c", "2/3", "1/3", 0.259], ["Nb", "1c", "2/3", "1/3", 0.8844], ["O", "3d", 0.1695, 0.8305, 0.5827], ["O", "3d", 0.4967, 0.5033, 0.9532], ["O", "3d", 0.4977, 0.5023, 0.3844], ["O", "3d", 0.8311, 0.1689, 0.1858], ["O", "3d", 0.8359, 0.1641, 0.7691]], "relaxed_in": "r²SCAN", "starting_structure": "a calculated one from the Materials Project"}, "values": {"mean_charges_e": {"Ba": 1.6, "La": 2.21, "Ti": 2.34, "Nb": 2.79, "O": -1.29}, "charges_of_unlike_sites_e": {"Nb1": 2.82, "Nb2": 2.75, "Nb3": 2.79, "O1": -1.33, "O2": -1.24, "O3": -1.32, "O4": -1.23, "O5": -1.32}, "mean_basin_volumes_Å3": {"Ba": 21.4, "La": 18.4, "Ti": 6.9, "Nb": 9.1, "O": 13.0}}, "ground_state": {"method": "r²SCAN", "program": "our DFT code", "energy_above_hull_meV_per_atom": 15, "magnetic_order": "none"}, "notes_on_the_results": {"notes": ["The remaining notes are on the crystal's structure and ground state.", "Learned potentials relaxed some other structures of this formula and put them higher, and DFT didn't calculate them, so one may still be lower."]}, "run_times": {"this_property": ["Our DFT code, r²SCAN single point with Bader charges (24 atoms, 196 k-points): 33 s on 16 vCPUs (AMD EPYC)."]}}